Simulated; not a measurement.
{"formula": "Zr6PdIn", "space_group": "I4/mmm", "property": "Bader charges", "method": {"name": "r²SCAN, with Bader's analysis of the density", "program": "our DFT code", "known_error": "In our tests on over 100 crystals, our DFT code's and VASP's mean charges of an element differed by 0.01 e in the median, and by about 0.3 e at most, in perchlorates, where our DFT code's match a calculation with all the electrons."}, "notes": ["Sites are numbered by element in the order of the structure's list, and are given only where an element's atoms differ by 0.05 e or more.", "A Bader charge is not an oxidation state: in a salt it's usually smaller, and in an alloy it also counts how the atoms share the space.", "Our own script averages the atoms' charges, and gives any maximum of the density on a bond between two like atoms of a non-metal or metalloid to those atoms.", "Electrons between the atoms, as in an electride, count as an atom's unless the density has a maximum there."], "values": {"mean_charges_e": {"Zr": 0.38, "Pd": -1.41, "In": -0.88}, "charges_of_unlike_sites_e": {"Zr1": 0.34, "Zr2": 0.4}, "mean_basin_volumes_Å3": {"Zr": 20.8, "Pd": 24.7, "In": 24.9}}, "structure": {"cell": {"a": 4.484, "c": 17.369}, "sites": [["Zr", "4e", 0, 0, 0.2496], ["Zr", "8g", 0, 0.5, 0.1195], ["Pd", "2a", 0, 0, 0], ["In", "2b", 0, 0, 0.5]], "relaxed_in": "r²SCAN", "starting_structure": "a calculated one from the Alexandria database"}, "ground_state": {"method": "r²SCAN", "program": "our DFT code", "energy_above_hull_meV_per_atom": 86, "magnetic_order": "none"}, "run_times": {"this_property": ["Our DFT code, r²SCAN single point with Bader charges (8 atoms, 512 k-points): 16 s on 4 vCPUs (AMD EPYC)."]}}